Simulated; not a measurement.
{"formula": "Cs2KGdCl6", "space_group": "Fm-3m", "property": "band gap", "method": {"name": "HSE06, without phonons or spin–orbit coupling", "program": "dft", "known_error": "In our tests on 19 halides to which it gave over 6 eV, HSE06 was 2 eV narrower than the measured gap on average."}, "notes": ["HSE06 with spin–orbit coupling isn't set up here for magnets.", "The remaining notes are on the crystal's structure and ground state.", "r²SCAN+rVV10 can choose the wrong magnetic order, or give one to a crystal that really has none."], "caution": "The crystal's structure or ground state is in some doubt; see the notes after the results.", "structure": {"cell": {"a": 11.133}, "sites": [["Cs", "8c", 0.25, 0.25, 0.25], ["K", "4a", 0, 0, 0], ["Gd", "4b", 0.5, 0.5, 0.5], ["Cl", "24e", 0.2626, 0, 0]], "relaxed_in": "r²SCAN+rVV10", "starting_structure": "a calculated one from the Alexandria database"}, "values": {"band_gap_eV": 6.47, "gap_type": "direct", "valence_top_at": "Γ", "conduction_bottom_at": "Γ", "least_direct_gap_eV": 6.47, "band_gap_with_spin_orbit_eV": null}, "ground_state": {"method": "r²SCAN+rVV10", "program": "dft", "energy_above_hull_meV_per_atom": 17, "band_gap_eV": 4.61, "magnetic_order": "ferromagnetic", "kind_of_order_is_decided_in_this_method": false}, "notes_on_the_results": {"notes": ["Both edges belong to the majority spin.", "The remaining notes are on the crystal's structure and ground state.", "Another structure of this formula, one from our own calculations in space group P2_1/c, lies 12 meV per atom below the crystal.", "The magnetic order is undecided, since the lowest states are too close to rank with confidence. The spins lie 7.9 Å or more apart and hardly couple, so they would be paramagnetic at all but the lowest temperatures."]}, "run_times": {"this_property": ["HSE06 single point with band energies (10 atoms, 16 k-points, bands at 2 k-points, spin-polarised): 25 s on 16 vCPUs (Intel Xeon)."]}}